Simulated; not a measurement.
{"formula": "Tl2Zn3TcF12", "space_group": "R-3m", "property": "effective masses", "method": {"name": "r²SCAN without spin–orbit coupling or phonons, as the bare bands' conductivity masses, averaged over each edge's carriers at 300 K", "program": "The DFT code and BoltzTraP2 26.3.1"}, "notes": ["A carrier's mass is the harmonic mean over directions.", "The distance to the next band is the least at one k-point, among the states within 0.1 eV of the edge.", "A density-of-states mass is that of one band with both spins which would hold as many carriers.", "Spin–orbit coupling on its heavy atoms can change the masses markedly.", "The moments are held in their order, which a real crystal may have lost at 300 K. Another order, even of nearly the same energy, can halve or double a heavy mass.", "Values are capped at 50 mₑ. A heavier mass is only rough, and the interpolation's noise can make it far too light.", "Coordinates of k are in the reciprocal axes of the conventional cell.", "The remaining notes are on the crystal's structure and ground state.", "r²SCAN can choose the wrong magnetic order, or give one to a crystal that really has none."], "caution": "Some of these results are doubtful; see the notes after them.", "structure": {"cell": {"a": 7.241, "c": 19.036}, "sites": [["Tl", "6c", 0, 0, 0.4082], ["Zn", "9d", 0.5, 0, 0.5], ["Tc", "3a", 0, 0, 0], ["F", "18h", 0.1274, 0.8726, 0.9423], ["F", "18h", 0.1353, 0.8647, 0.1891]], "relaxed_in": "r²SCAN", "starting_structure": "a calculated one from the Alexandria database"}, "values": {"electron_mass_mₑ": 37, "electron_masses_by_direction_mₑ": {"in the ab plane": 29, "along c": "over 50"}, "electron_density_of_states_mass_mₑ": 8.7, "effective_density_of_conduction_states_at_300_K_per_cm3": 6.4e+20, "conduction_bottom_at": "Γ", "distance_to_the_next_conduction_band_of_its_spin_eV": 0.05, "distance_to_the_conduction_bottom_of_the_other_spin_eV": 1.16, "hole_mass_mₑ": 21, "hole_masses_by_direction_mₑ": {"in the ab plane": 29, "along c": 14}, "hole_density_of_states_mass_mₑ": 19, "effective_density_of_valence_states_at_300_K_per_cm3": 2.1e+21, "valence_top_at": "zone-boundary point k = (0.5, 0, 0.5)", "distance_to_the_next_valence_band_of_its_spin_eV": 0.0, "distance_to_the_valence_top_of_the_other_spin_eV": 0.04}, "ground_state": {"method": "r²SCAN", "program": "dft", "energy_above_hull_meV_per_atom": 46, "magnetic_order": "ferromagnetic", "kind_of_order_is_decided_in_this_method": false}, "notes_on_the_results": {"notes": ["Electrons, whose edge lies at Γ: 29.2 mₑ in the ab plane and 82 along c, with a harmonic mean of 37.2. Their density-of-states mass, that of one band with both spins which would hold as many carriers as all their valleys do, is 8.70 mₑ. At the edge's own wavevector, the next band of its spin lies 0.15 eV higher. Among the states within 0.1 eV of the edge, that vertical distance falls to about 0.05 eV. The other spin's edge lies about 1.16 eV higher.", "The remaining notes are on the crystal's structure and ground state.", "The magnetic order is undecided, since the lowest states are too close to rank with confidence. The spins lie 7.2 Å or more apart and hardly couple, so they would be paramagnetic at all but the lowest temperatures.", "Without a U, the gap in r²SCAN of a compound with moments on an open d shell can be several times too narrow."], "on_the_method": {"known_error": "We have no test on magnets or on bands as narrow as its electrons' and holes', whose masses depend strongly on the functional, and whose real carriers often hop as small polarons."}}, "run_times": {"this_property": ["r²SCAN single point with band energies, 5 runs (18 atoms, 150 k-points, spin-polarised): from 18 s (bands at 32 k-points) to 61 s (bands at 320 k-points) on 16 vCPUs (Intel Xeon), summing to 3.0 min.", "BoltzTraP2, band interpolation and Boltzmann transport (18 atoms, 8 bands, 295 irreducible k-points): 5 s on 4 vCPUs (Intel Xeon).", "Together these used 48 vCPU-minutes."]}}